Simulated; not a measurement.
{"fragment": "NHN", "formula": "HN2", "face": "Cu(111)", "about": "Part of a network of reactions for the thermal atomic layer deposition of Cu on itself. The slab was cut from the crystal at rev-vdW-DF2's lattice (a = 3.608 Å), and is 6.2 Å thick, with its lowest 50% of atoms held. In rev-vdW-DF2's tests of this slab with Cl, CO and an adatom, a finer k-mesh than the energies' moved an energy of adsorption by up to 0.02 eV (1.4%), a wider cell (where the site was the same) by 0.03 eV (2.2%), and more held layers by 0.04 eV (3.0%), where the percentages are of those energies' mean size.", "method": "Plane-wave PAW DFT. rev-vdW-DF2 made the structures and vibrations, from starts that learned potentials proposed, and r²SCAN+rVV10, optB88-vdW and RPBE are single points on those structures. optB88-vdW is close kin to rev-vdW-DF2, so their agreement shows little, and RPBE has no dispersion, so it binds large fragments too weakly. A star marks what is adsorbed. Each fragment is alone in its cell on a clean face, where a film that grows is crowded and rough. Energies are electronic, with no zero-point energy unless they say so. The slab is Cu64, with its lowest 32 atoms held, in a cell of 0.90 nm² by 22.5 Å, with a dipole correction. Its k-mesh is 2×2 shifted for structures and 4×4 shifted for energies, which are extrapolated from a Gaussian smearing of 0.2 eV. Each energy had a search for lower electronic states. rev-vdW-DF2's also tested for a magnet, and the other methods have spin only where it found one. Free molecules and solids were relaxed in rev-vdW-DF2 too, in cells and meshes of their own, and each method has one cutoff for them and the slab. Atoms count as bonded within 1.22 times the sum of their covalent radii plus 0.1 Å, and hollows of different stacking aren't told apart. Wavenumbers are with the slab held still, so by the reduced mass the stretch of a bond to one of its atoms is too low, by up to about half where that atom is much the lighter.", "search": "The learned potential PET-MAD relaxed 40 starts, which were made by docking it at random sites. It then tried 16 changes to the lowest. Another learned potential relaxed 96 more starts. DFT relaxed 5 of the proposed structures.", "known_errors": ["Against 9 binding energies of H, O and small molecules on Ru, Rh and Ir, derived from measurements, the mean absolute error was 0.33 eV (29% of the mean size) in rev-vdW-DF2, 0.49 (43%) in r²SCAN+rVV10, 0.33 (29%) in optB88-vdW and 0.29 (25%) in RPBE. In rev-vdW-DF2, all of them were too strong. RPBE's error is mostly that of NH₃ and two alkanes, which it binds too weakly or not at all. In rev-vdW-DF2, 7 differences between them of over 0.2 eV (0.61 on average) were 25% off, and 100% had the right sign. So rev-vdW-DF2 missed our pass mark (0.2 eV and 25%, with differences under 50% off and 85% right in sign). Trends between faces are barely tested. No measured case had a halogen, a precursor or a large ligand, or was on Mo or a compound.", "A random 75 early fragments were searched again, about three times as hard and from another seed. In rev-vdW-DF2 that found a state over 0.1 eV lower (3% of a mean formation energy) in 6 of them, by at most 0.8 eV. The larger ones among them had had about 50 to 65 starts on PET-MAD, where later ones have 112."], "first_starts_that_became_something_else_on_PET-MAD": {"N2* + H*": 4}, "formation_energy_eV": {"reaction": "2 NH3(g) → NHN* + 2.5 H2(g)", "rev-vdW-DF2": 2.86, "r²SCAN+rVV10": 3.02, "optB88-vdW": 2.78, "RPBE": 3.42, "range": "0.64 eV, 21% of their mean size (0.24 eV without RPBE)", "signs": "agree"}, "in_rev-vdW-DF2": {"bonded": "N to 2 Cu", "bonds_to_the_slab_Å": {"N1–Cu(s)": [1.93, 1.94]}, "own_bonds_Å": {"N1–N2": 1.23, "N2–H3": 1.05}, "bader_charge_e": -0.43, "bader_charges_e": {"N1": -0.47, "N2": -0.3, "H3": 0.34}, "work_function_eV": {"clean": 5.02, "with_it": 4.8}, "d_band_centre_of_the_bonded_atoms_when_clean_eV": -2.44, "largest_move_of_a_slab_atom_Å": 0.12, "wavenumbers_cm-1": "44 155 252 297 373 534 1241 1522 3044", "poses_and_their_eV_above_it_on_the_structures_mesh": [["N to 2 Cu", 0.0], ["N to 2 Cu", 0.08], ["N to 1 Cu (×2)", 0.13]], "structure_Å": "N1 0.00 0.00 1.47; N2 -0.08 -0.02 2.70; H3 0.37 0.82 3.14; Cu(s) -0.56 -1.24 0.09; Cu(s) 0.79 1.11 0.08"}, "run_times": ["a search for a fragment's poses with the learned potential PET-MAD (67 atoms): 105 s on 16 vCPUs (AMD EPYC).", "relaxations with a learned potential, and not DFT (67 atoms): 13 s on one shared H100.", "rev-vdW-DF2 relaxation of a slab, 6 runs (64 to 67 atoms): 33 to 307 s each on 16 vCPUs (AMD EPYC, Intel Xeon).", "rev-vdW-DF2 single point on a slab, with a search for lower electronic states, 3 runs (64 to 67 atoms): 61 to 502 s each on 16 vCPUs (AMD EPYC, Intel Xeon).", "r²SCAN+rVV10 single point on a slab, with a search for lower electronic states, 2 runs (64 to 67 atoms): 156 to 618 s each on 16 vCPUs (AMD EPYC, Intel Xeon).", "optB88-vdW single point on a slab, with a search for lower electronic states, 2 runs (64 to 67 atoms): 51 to 54 s each on 16 vCPUs (AMD EPYC).", "RPBE single point on a slab, with a search for lower electronic states, 2 runs (64 to 67 atoms): 42 to 126 s each on 16 vCPUs (AMD EPYC, Intel Xeon).", "rev-vdW-DF2 force constants of an adsorbate by finite differences in the DFT code (67 atoms): 216 s on 16 vCPUs (AMD EPYC)."]}